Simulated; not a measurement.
{"formula": "Sr3Ca12Ag", "space_group": "P4/mmm", "property": "relaxed structure and formation energy", "method": {"name": "r²SCAN", "program": "dft", "known_error": "On alloys and other crystals with few anions or none in our tests, it missed measured formation enthalpies by 0.05 eV per atom and volumes by 1.5% on average. Its competing phases and elements may have used any of our builds. Put on one zero, their energies agreed within 0.13 meV per atom in nine of ten, but about one magnetic run in fifty ended in another state."}, "notes": ["A learned potential took the relaxation's first steps, and DFT finished it. No distortion of lower symmetry was looked for, except any that an order of spins or orbitals brings, so the crystal may be unstable against one.", "The hull is built from a list of measured and predicted phases of these elements, in the same method. Most of those were relaxed by a learned potential and then loosely by DFT, which in a few left the potential's cell as it was.", "In our tests the cohesive energies of 22 transition metals missed by 0.4 eV per atom on average, and a compound carries its elements' errors in proportion.", "The states at the Fermi level are averaged over about 0.1 eV.", "A label such as Sr1 counts that element's sites, in the structure's order.", "The formation energy is relative to fcc Sr (ferromagnetic in r²SCAN, unlike the real metal; the moments lower that metal by about 8 meV per Sr atom), fcc Ca and fcc Ag.", "Our list of phases has no other structure of this formula, so none was compared."], "caution": "Some of these results are doubtful; see the notes after them.", "values": {"formation_energy_eV_per_atom": 0.026, "energy_above_hull_meV_per_atom": 73, "cohesive_energy_eV_per_atom": 2.05, "band_gap_eV": 0.0, "states_at_fermi_level_per_eV_per_atom": 1.17, "unenhanced_sommerfeld_coefficient_mJ_per_K2_per_mol_of_atoms": 2.77, "density_g_per_cm3": 2.07, "volume_Å3_per_atom": 42.69, "magnetic_order": "ferromagnetic", "kind_of_order_is_decided_in_this_method": true, "net_moment_μB_per_formula_unit": 1.25, "dimensions_of_bonding": 3, "is_polar": false, "nearest_neighbours_Å": {"Ca–Ag": 3.5, "Ca–Ca": 3.5, "Sr–Ca": 3.99}, "neighbours": {"Sr1 and Sr2": "12 Ca at 3.99 to 4.05 Å [cuboctahedron]", "Ca1 and Ca3": "4 Sr at 3.99 Å and 8 Ca at 3.98 to 4.09 Å [cuboctahedron]", "Ca2": "8 Ca at 3.50 Å and 4 Ag at 3.99 Å [distorted cuboctahedron]", "Ca4": "8 Ca (4 at 3.99, 2 at 4.04 and 2 at 4.09 Å) and 4 Sr (2 at 4.01 and 2 at 4.04 Å) [cuboctahedron]", "Ca5": "8 Ca (2 at 3.50, 2 at 3.98 and 4 at 3.99 Å), 2 Ag at 3.50 Å and 2 Sr at 4.05 Å", "Ag": "12 Ca (8 at 3.50 and 4 at 3.99 Å) [distorted cuboctahedron]"}, "lowest_mixture_of_other_formulas": [{"formula": "Ca", "share_of_atoms": 0.469}, {"formula": "Sr2Ca", "space_group": "P-3m1", "share_of_atoms": 0.281, "formation_energy_eV_per_atom": -0.01, "structure_is_from": "our own calculations"}, {"formula": "Ca3Ag", "space_group": "Pnma", "share_of_atoms": 0.25, "formation_energy_eV_per_atom": -0.178, "structure_is_by_analogy": true}], "energy_above_that_mixture_meV_per_atom": 73}, "structure": {"cell": {"a": 5.644, "c": 21.439}, "sites": [["Sr", "1a", 0, 0, 0], ["Sr", "2g", 0, 0, 0.2676], ["Ca", "1c", 0.5, 0.5, 0], ["Ca", "1d", 0.5, 0.5, 0.5], ["Ca", "2h", 0.5, 0.5, 0.2725], ["Ca", "4i", 0, 0.5, 0.1347], ["Ca", "4i", 0, 0.5, 0.4032], ["Ag", "1b", 0, 0, 0.5]], "relaxed_in": "r²SCAN", "before_relaxation": {"source": "a calculated one from the Alexandria database", "space_group": "P4/mmm", "cell": {"a": 5.592, "c": 21.308}, "sites": [["Sr", "1a", 0, 0, 0], ["Sr", "2g", 0, 0, 0.2655], ["Ca", "1c", 0.5, 0.5, 0], ["Ca", "1d", 0.5, 0.5, 0.5], ["Ca", "2h", 0.5, 0.5, 0.2704], ["Ca", "4i", 0, 0.5, 0.1338], ["Ca", "4i", 0, 0.5, 0.4005], ["Ag", "1b", 0, 0, 0.5]]}}, "notes_on_the_results": {"notes": ["DFT often gives a metal weak moments that the real one lacks, so this one's may not be real."]}, "run_times": {"relaxation_and_ground_state": ["The learned potential PET-MAD, first guess at the structure, which DFT may not use (16 atoms): 15 s on 4 vCPUs (AMD EPYC).", "r²SCAN single point, 12 runs (16 atoms): from 28 s (50 k-points, light settings) to 3.9 min (50 k-points, spin-polarised, light settings) on 4 vCPUs (Intel Xeon), summing to 22 min.", "r²SCAN relaxation, 3 runs (16 atoms): from 25 s (243 k-points, 2 steps) to 92 s (243 k-points, spin-polarised, 2 steps) on 16 vCPUs (Intel Xeon), summing to 3.0 min.", "r²SCAN single point with band energies (16 atoms, 243 k-points, bands at 44 k-points, spin-polarised): 2.6 min on 16 vCPUs (Intel Xeon).", "Together these used 3.0 vCPU-hours."]}}